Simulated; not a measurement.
{"formula": "HfTa2AlC2", "space_group": "P6_3/mmc", "property": "relaxed structure and formation energy", "method": {"name": "r²SCAN", "program": "dft", "known_error": "On alloys and other crystals with few anions or none in our tests, it missed measured formation enthalpies by 0.05 eV per atom and volumes by 1.5% on average. Its competing phases and elements may have used any of our builds. Put on one zero, their energies agreed within 0.13 meV per atom in nine of ten, but about one magnetic run in fifty ended in another state."}, "notes": ["A learned potential took the relaxation's first steps, and DFT finished it. No distortion of lower symmetry was looked for, except any that an order of spins or orbitals brings, so the crystal may be unstable against one.", "The values with spin–orbit coupling rest on a further run, with no atom moved. All the others leave it out.", "The hull is built from a list of measured and predicted phases of these elements, in the same method. Most of those were relaxed by a learned potential and then loosely by DFT, which in a few left the potential's cell as it was.", "In our tests the cohesive energies of 22 transition metals missed by 0.4 eV per atom on average, and a compound carries its elements' errors in proportion.", "The states at the Fermi level are averaged over about 0.1 eV.", "The formation energy is relative to hcp Hf, bcc Ta, fcc Al and graphite.", "Our list of phases has no other structure of this formula, so none was compared."], "structure": {"cell": {"a": 3.146, "c": 19.189}, "sites": [["Hf", "2a", 0, 0, 0], ["Ta", "4f", "1/3", "2/3", 0.1356], ["Al", "2b", 0, 0, 0.25], ["C", "4f", "1/3", "2/3", 0.5733]], "relaxed_in": "r²SCAN", "before_relaxation": {"source": "a calculated one, made by putting other elements into a structure from the Materials Project or the Crystallography Open Database and relaxing it with the learned potential PET-OMat", "space_group": "P6_3/mmc", "cell": {"a": 3.18, "c": 19.097}, "sites": [["Hf", "2a", 0, 0, 0], ["Ta", "4f", "1/3", "2/3", 0.1343], ["Al", "2b", 0, 0, 0.25], ["C", "4f", "1/3", "2/3", 0.5737]]}}, "values": {"formation_energy_eV_per_atom": -0.767, "energy_above_hull_meV_per_atom": 2, "cohesive_energy_eV_per_atom": 7.62, "band_gap_eV": 0.0, "states_at_fermi_level_per_eV_per_atom": 0.25, "unenhanced_sommerfeld_coefficient_mJ_per_K2_per_mol_of_atoms": 0.58, "density_g_per_cm3": 11.94, "volume_Å3_per_atom": 13.7, "magnetic_order": "none", "formation_energy_with_spin_orbit_eV_per_atom": -0.77, "band_gap_with_spin_orbit_eV": 0.0, "states_at_fermi_level_with_spin_orbit_per_eV_per_atom": 0.24, "dimensions_of_bonding": 3, "is_polar": false, "nearest_neighbours_Å": {"Ta–C": 2.17, "Hf–C": 2.3, "Ta–Al": 2.85}, "neighbours": {"Hf": "6 C at 2.30 Å, 6 Hf at 3.15 Å and 6 Ta at 3.17 Å [HfC₆ octahedron, angles 86 to 94°]", "Ta": "3 C at 2.17 Å, 3 Al at 2.85 Å, 6 Ta at 3.15 Å and 3 Hf at 3.17 Å", "Al": "6 Ta at 2.85 Å and 6 Al at 3.15 Å [anticuboctahedron]", "C": "3 Ta at 2.17 Å and 3 Hf at 2.30 Å [CTa₃Hf₃ octahedron, angles 86 to 93°]"}, "lowest_mixture_of_other_formulas": [{"formula": "Hf3TaC4", "space_group": "Cmmm", "share_of_atoms": 0.444, "formation_energy_eV_per_atom": -1.021, "structure_is_from": "Alexandria"}, {"formula": "Ta2C", "space_group": "P-3m1", "share_of_atoms": 0.333, "formation_energy_eV_per_atom": -0.698, "structure_is_from": "the Materials Project"}, {"formula": "TaAl3", "space_group": "I4/mmm", "share_of_atoms": 0.222, "formation_energy_eV_per_atom": -0.369, "structure_is_from": "the Materials Project"}], "energy_above_that_mixture_meV_per_atom": 2}, "notes_on_the_results": {"notes": ["Through its 6 C, Hf shares edges with 6 Hf and 6 Ta, and corners with 6 Ta. Through its 3 C, Ta shares edges with 3 Hf, and corners with 3 Hf and 6 Ta (Ta–C–Ta 93°). That count leaves out Al.", "No lower state came from starting with parallel spins.", "Its electrons could fill whole bands, but these overlap the next by at least 1.54 eV."]}, "run_times": {"relaxation_and_ground_state": ["The learned potential PET-MAD, first guess at the structure, which DFT may not use (12 atoms): 15 s on 4 vCPUs (AMD EPYC).", "r²SCAN single point, 5 runs (12 atoms): from 10 s (242 k-points, light settings) to 17 s (98 k-points, spin-polarised) on 4 vCPUs (AMD EPYC), summing to 71 s.", "r²SCAN relaxation (12 atoms, 288 k-points, 6 steps): 9 s on 16 vCPUs (AMD EPYC).", "r²SCAN single point with band energies (12 atoms, 294 k-points, bands at 153 k-points): 11 s on 16 vCPUs (AMD EPYC).", "r²SCAN single point with density of states (12 atoms, 162 k-points, 1,296-point k-mesh for the density of states): 25 s on 4 vCPUs (AMD EPYC).", "r²SCAN+SOC single point with density of states (12 atoms, 162 k-points, 1,296-point k-mesh for the density of states): 20 s on 16 vCPUs (AMD EPYC).", "Together these used 18 vCPU-minutes."]}}